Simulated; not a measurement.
{"formula": "AgTe", "space_group": "Pnma", "property": "relaxed structure and ground state", "method": {"name": "SCAN", "program": "VASP 6.6.1", "in_general": "The crystal is relaxed with density functional theory in VASP, a plane-wave PAW code, using SCAN, a meta-GGA functional, with spin. DFT starts from a learned potential's guess (PET-MAD or PET-OMat) where that lies near the starting structure, and from the starting structure too where the guess goes far. A few collinear magnetic orders are tried wherever a moment survives, and the relaxation keeps the starting symmetry unless such an order lowers it. All this is at 0 K, for perfectly ordered crystals, without zero-point energy, spin–orbit coupling, a Hubbard U or long-range dispersion forces. VASP gives the energies, forces and stresses, and our own optimiser moves the atoms and the cell, with the stress corrected for the finite cutoff.", "caveats": ["Spin–orbit coupling, which is left out, may narrow or close this gap. In our tests on 257 tellurides, pooled over methods from PBE and r²SCAN to hybrids and G₀W₀, it took 0.2 eV off the gap in the median, and up to 0.6."]}, "values": {"volume_Å3_per_atom": 26.03, "density_g_per_cm3": 7.51, "formation_energy_eV_per_atom": -0.053, "band_gap_eV": 0.38, "least_direct_gap_eV": 0.41, "magnetic_order": "none"}, "structure": {"cell": {"a": 19.855, "b": 8.888, "c": 4.721}, "sites": [["Ag", "4c", 0.0619, 0.25, 0.2159], ["Ag", "4c", 0.3415, 0.25, 0.2059], ["Ag", "8d", 0.0716, -0.0056, 0.5797], ["Te", "4c", 0.2428, 0.25, 0.7859], ["Te", "4c", 0.4833, 0.25, 0.7953], ["Te", "8d", 0.1578, 0.0196, 0.0443]], "relaxed_in": "SCAN", "starting_structure": "a measured one from the Crystallography Open Database", "before_relaxation": {"space_group": "Pnma", "cell": {"a": 20.1, "b": 8.882, "c": 4.614}, "sites": [["Ag", "4c", 0.0513, 0.25, 0.1669], ["Ag", "4c", 0.3442, 0.25, 0.2433], ["Ag", "8d", 0.0656, 0.0201, 0.6499], ["Te", "4c", 0.2368, 0.25, 0.851], ["Te", "4c", 0.4664, 0.25, 0.8417], ["Te", "8d", 0.1578, 0.0228, 0.0999]]}}, "measured": ["Measured at an unlisted temperature: a = 20.100 Å, b = 8.882 Å and c = 4.614 Å (Bindi et al., American Mineralogist 89, 1043, 2004; COD 9003495). The relaxed volume is 1.1% larger. In the measured cell, the relaxed fractional coordinates put the farthest atom 0.41 Å from its measured place. One Ag atom's 2 nearest Ag in the measured crystal lie at a mean of 3.04 Å, and in the relaxed one the same atoms lie at a mean of 2.84 Å. Either the calculation or the measurement may be at fault, since published coordinates are often much less sure than the cell."], "notes_on_the_results": {"notes": ["Relaxed AgTe: space group Pnma, 32 atoms in the primitive cell, 26.03 Å³ per atom, 7.51 g/cm³", "Neighbours: Ag1 has 4 Te (1 at 2.79, 1 at 2.87 and 2 at 2.91 Å) and 4 Ag (2 at 2.85 and 2 at 3.56 Å). Ag2 has 5 Te (3 at 2.79 to 2.88 and 2 at 3.37 to 3.42 Å) and 2 Ag at 2.84 Å [3 more Te at 3.94 to 3.96 Å]. Ag3 has 4 Te at 2.78 to 3.06 Å and 4 Ag (3 at 2.84 to 2.94 and 1 at 3.56 Å). Te1 has 2 Ag at 2.79 and 3.37 Å and 4 Te (2 at 2.92 and 2 at 3.31 Å). Te2 has 7 Ag (6 at 2.78 to 2.93 and 1 at 3.42 Å). Te3 has 4 Ag at 2.79 to 3.06 Å and 2 Te at 2.92 and 3.31 Å.", "DFT ends in this structure from a learned potential's guess, which lay near the starting structure.", "Formation energy: −0.053 eV per atom, from fcc Ag (space group Fm-3m) and trigonal Te (space group P3_121).", "Magnetism: no moments survive from a start with parallel spins.", "Band gap (SCAN): 0.38 eV, indirect, from a point near k = (0, 0, 0.33) to Γ. The least direct gap is 0.41 eV, at Γ. Spin–orbit coupling, which is left out, may narrow or close this gap. In our tests on 257 tellurides, pooled over methods from PBE and r²SCAN to hybrids and G₀W₀, it took 0.2 eV off the gap in the median, and up to 0.6. Here k is in the reciprocal axes of the conventional cell."]}, "run_times": {"this_calculation": ["The learned potential PET-MAD, first guess at the structure, which DFT may not use (32 atoms): 17 s on 4 vCPUs (Intel Xeon).", "VASP, SCAN single point, 3 runs (32 atoms): from 12 min (8 k-points, spin-polarised, light settings) to 39 min (30 k-points) on 16 vCPUs (AMD EPYC), summing to 82 min.", "The learned potential PET-OMat, finite-difference Hessian to precondition DFT's relaxation, 2 runs (32 atoms): 10 to 14 s each on 4 vCPUs (Intel Xeon).", "VASP, SCAN relaxation, 2 runs (32 atoms): 80 min (30 k-points, 5 steps) and 1.9 h (12 k-points, 15 steps) on 16 vCPUs (AMD EPYC).", "VASP, SCAN single point with band energies (32 atoms, 30 k-points, bands at 73 k-points): 1.8 h on 16 vCPUs (AMD EPYC).", "Together these used 102 vCPU-hours."]}}